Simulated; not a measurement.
{"formula": "Pd3AgHg2", "space_group": "Cmmm", "property": "electric field gradients and quadrupole couplings", "method": {"name": "r²SCAN", "program": "our DFT code", "known_error": "These runs use's own PAW data, which differ from the ground state's."}, "notes": ["The gradients are for atoms at rest. Vzz is the tensor's principal value of largest size. A coupling is the size of eQVzz/h, for the isotope's tabulated quadrupole moment Q (Stone, IAEA, INDC(NDS)-0833, 2021). A site's number counts its element's sites in the structure's order.", "Spin–orbit coupling is left out, which can move the gradients at and beside Hg. In our tests it moved some heavy elements' by next to nothing, and Bi's in Bi₂Se₃ by over half.", "We haven't compared a gradient at Hg with measurement, so the known error doesn't cover it."], "caution": "Some of these results are doubtful; see the notes after them.", "structure": {"cell": {"a": 4.286, "b": 12.924, "c": 3.683}, "sites": [["Pd", "2a", 0, 0, 0], ["Pd", "4i", 0, 0.3312, 0], ["Ag", "2c", 0.5, 0, 0.5], ["Hg", "4j", 0, 0.1614, 0.5]], "relaxed_in": "r²SCAN", "starting_structure": "a guess, made by putting other elements into another crystal's structure, and relaxing or resizing it with learned potentials"}, "values": {"sites": {"Pd1": {"Vzz_1e21_V_per_m2": -2.71, "asymmetry": 0.64, "isotope": "105Pd", "quadrupole_coupling_size_MHz": 43.3, "highest_NQR_line_MHz": 12.2}, "Pd2": {"Vzz_1e21_V_per_m2": 3.25, "asymmetry": 0.37, "isotope": "105Pd", "quadrupole_coupling_size_MHz": 51.8, "highest_NQR_line_MHz": 15.1}, "Ag": {"Vzz_1e21_V_per_m2": -1.95, "asymmetry": 0.53}, "Hg": {"Vzz_1e21_V_per_m2": -5.74, "asymmetry": 0.03, "Vzz_axis": "along c", "isotope": "201Hg", "quadrupole_coupling_size_MHz": 53.7, "highest_NQR_line_MHz": 26.8}}}, "ground_state": {"method": "r²SCAN", "program": "our DFT code", "energy_above_hull_meV_per_atom": 0, "magnetic_order": "none"}, "notes_on_the_results": {"notes": ["The gradient at Pd1 and Pd2 is what is left of large parts that cancel. In our repeats of gradients over 0.3 × 10²¹ V/m² that passed our other checks, our DFT code's and VASP's sizes differed by over a quarter at 3 of 36 sites of Pd.", "At Pd1, Pd2 and Ag, a coarser mesh of k-points may change the gradient by up to a quarter, or by 0.04 × 10²¹ V/m² where it is small.", "The remaining notes are on the crystal's structure and ground state.", "Learned potentials relaxed some other structures of this formula and put them higher, and DFT didn't calculate them, so one may still be lower."]}, "run_times": {"this_property": ["Our DFT code, r²SCAN single point with electric field gradients (6 atoms, 3,900 k-points): 1.9 min on 4 vCPUs (Intel Xeon).", "Our DFT code, r²SCAN single point with electric field gradients on a coarser k-mesh as a check (6 atoms, 1,800 k-points): 60 s on 4 vCPUs (Intel Xeon).", "Together these used 12 vCPU-minutes."]}}